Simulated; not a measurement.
{"formula": "K2Cr4O13", "space_group": "Pc", "property": "elastic stiffness", "method": {"name": "r²SCAN, from the stresses under strains of about 1% with the atoms relaxed, at 0 K", "program": "dft", "known_error": "In our tests of r²SCAN on semiconductors and insulators without moments, the bulk modulus was typically 6% from the measured one (167 crystals), and the shear modulus 4%, mostly too high (57)."}, "notes": ["The constants are the independent ones, in Voigt's notation, with x along a and y in the plane of a and b.", "The first three moduli are a polycrystal's, as Hill's means of Reuss's and Voigt's bounds, and they give the sound speeds and the Debye temperature. The hydrostatic bulk modulus is a single crystal's, in the limit of zero pressure. The minimum conductivity is Cahill's estimate of what vibrations alone would carry in the same solid fully disordered, at high temperature, and isn't the crystal's.", "An elastically stable crystal can still have unstable vibrations.", "The remaining notes are on the crystal's structure and ground state.", "The gap in r²SCAN is typically 20 to 30% too narrow, by our tests."], "values": {"bulk_modulus_GPa": 16.1, "shear_modulus_GPa": 8.4, "young_modulus_GPa": 21.5, "poisson_ratio": 0.28, "elastically_stable": true, "elastic_constants_GPa": {"C11": 32.8, "C12": 5.5, "C13": 12.3, "C22": 30.6, "C23": 9.4, "C33": 27.9, "C44": 10.6, "C55": 10.6, "C66": 3.9, "C15": -0.4, "C25": -2.0, "C35": -0.3, "C46": -1.4}, "density_g_per_cm3": 2.72, "hydrostatic_bulk_modulus_GPa": 16.0, "bulk_modulus_bounds_GPa": [16.0, 16.2], "shear_modulus_bounds_GPa": [7.5, 9.3], "universal_anisotropy_index": 1.2, "bulk_over_shear_modulus": 1.92, "young_moduli_along_x_y_z_GPa": [27.3, 27.0, 21.5], "linear_compressibilities_along_x_y_z_per_TPa": [19.3, 23.6, 19.4], "longitudinal_sound_speed_km_per_s": 3.17, "transverse_sound_speed_km_per_s": 1.76, "mean_sound_speed_km_per_s": 1.96, "debye_temperature_K": 232, "minimum_lattice_thermal_conductivity_W_per_m_K": 0.59}, "measured": ["Measured: density 2.66 g/cm³ (X-ray density, X-ray diffraction)."], "structure": {"cell": {"a": 8.648, "b": 7.507, "c": 9.29, "beta": 93.08}, "sites": [["K", "2a", 0, 0.0967, 0], ["K", "2a", 0.2545, 0.3991, 0.6345], ["Cr", "2a", 0.2888, 0.0671, 0.2767], ["Cr", "2a", 0.6168, 0.3927, 0.9928], ["Cr", "2a", 0.6351, 0.072, 0.232], ["Cr", "2a", 0.9438, 0.4296, 0.3686], ["O", "2a", 0.0912, 0.4401, 0.8872], ["O", "2a", 0.1481, 0.0683, 0.7414], ["O", "2a", 0.2729, 0.238, 0.1739], ["O", "2a", 0.2923, 0.1225, 0.4427], ["O", "2a", 0.467, 0.0479, 0.74], ["O", "2a", 0.4649, 0.3981, 0.8913], ["O", "2a", 0.5982, 0.4704, 0.6179], ["O", "2a", 0.6375, 0.2159, 0.3544], ["O", "2a", 0.6393, 0.1753, 0.0636], ["O", "2a", 0.7793, 0.0558, 0.7544], ["O", "2a", 0.7763, 0.4345, 0.8991], ["O", "2a", 0.9295, 0.3511, 0.208], ["O", "2a", 0.9626, 0.2727, 0.4841]], "relaxed_in": "r²SCAN", "starting_structure": "a measured one from the Crystallography Open Database"}, "ground_state": {"method": "r²SCAN", "program": "dft", "energy_above_hull_meV_per_atom": 22, "magnetic_order": "none"}, "run_times": {"this_property": ["r²SCAN relaxation in a fixed cell for the elastic constants, 9 runs (38 atoms, 36 k-points): from 38 s (4 steps) to 3.2 min (9 steps) on 16 vCPUs, summing to 15 min."]}}